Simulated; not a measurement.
{"formula": "Sc3Ga4Al2", "space_group": "C2/m", "property": "plasma frequency and Fermi velocity", "method": {"name": "r²SCAN", "program": "The DFT code and BoltzTraP2 26.3.1", "known_error": "In our tests on 28 metals, its plasma frequencies missed the measured ones by 13% in the median and were mostly too high, most of all in the magnets Fe and FeSn, at 1.7 and 2.6 times the measured."}, "notes": ["BoltzTraP2 interpolated the bands from 988 irreducible k-points. The sums over the Fermi surface are at 300 K, without spin–orbit coupling. The plasma frequency is Drude's, unscreened. All electrons are taken to have one mean free path λ, which isn't calculated. Correlations that make electrons heavier are left out."], "structure": {"cell": {"a": 9.977, "b": 4.313, "c": 8.18, "beta": 115.31}, "sites": [["Sc", "2a", 0, 0, 0], ["Sc", "4i", 0.3365, 0, 0.3303], ["Ga", "4i", 0.0688, 0, 0.4032], ["Ga", "4i", 0.2945, 0, 0.9613], ["Al", "4i", 0.3865, 0, 0.7198]], "relaxed_in": "r²SCAN", "starting_structure": "a calculated one from the Alexandria database"}, "values": {"plasma_frequency_eV": 3.41, "rms_fermi_velocity_1e5_m_per_s": 4.61, "resistivity_times_mean_free_path_1e-16_ohm_m2": 21.6, "lowest_plasma_frequency_eV": 3.24, "highest_plasma_frequency_eV": 3.68, "resistivity_times_mean_free_path_along_best_axis_1e-16_ohm_m2": 18.8, "resistivity_times_mean_free_path_along_worst_axis_1e-16_ohm_m2": 24.1}, "ground_state": {"method": "r²SCAN", "program": "dft", "energy_above_hull_meV_per_atom": 10, "magnetic_order": "none"}, "notes_on_the_results": {"notes": ["The plasma frequency is 3.68 eV along [101], 3.28 along b and 3.24 at 14° from [10−1], with a root mean square of 3.41. On their own k-mesh, these sums have 0.37 states per eV and atom at the Fermi level.", "The resistivity times λ is 18.8 × 10⁻¹⁶ Ω m² along [101], 22.7 along b and 24.1 at 13° from [10−1], with a harmonic mean of 21.6."]}, "run_times": {"this_property": ["r²SCAN single point with band energies, 5 runs (9 atoms, 288 k-points): from 8 s (bands at 128 k-points) to 19 s (bands at 988 k-points) on 16 vCPUs (AMD EPYC), summing to 62 s.", "BoltzTraP2, band interpolation and Boltzmann transport, 3 runs (9 atoms): from 5 s (4 bands, 128 irreducible k-points) to 8 s (5 bands, 988 irreducible k-points) on 4 vCPUs (AMD EPYC), summing to 18 s.", "Together these used 18 vCPU-minutes."]}}